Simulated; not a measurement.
{"formula": "SiP", "space_group": "Cmc2_1", "property": "doping limits", "method": {"name": "r²SCAN+rVV10 supercells of the charged native defects, at one k-point, corrected for their size, and set against HSE06's band edges", "program": "VASP 6.6.1, with our DFT code for the band edges and the permittivity, and pydefect 0.10.1 for the correction", "known_error": "Where two crystals' limits differed by 0.75 eV or more, the one with the lower value had reached the higher measured carrier density in 26 of 26 p-type pairs, mostly against three oxides, and 36 of 47 n-type ones, and in wide gaps the limits can be too hopeful by 0.7 eV or more."}, "notes": ["A limit is the Fermi level at which the first of these native defects costs nothing, and says nothing of whether a dopant dissolves or is shallow.", "The remaining notes are on the crystal's structure and ground state.", "The gap in r²SCAN+rVV10 is typically 20 to 30% too narrow, by our tests."], "values": {"host_band_gap_eV": 1.87, "p_type_limit_above_valence_band_eV": -0.31, "n_type_limit_below_conduction_band_eV": -0.55, "growth_for_these_limits": "the best for each doping"}, "structure": {"cell": {"a": 3.518, "b": 20.508, "c": 13.829}, "sites": [["Si", "4a", 0, 0.0599, 0], ["Si", "4a", 0, 0.1707, 0.0416], ["Si", "4a", 0, 0.202, 0.6129], ["Si", "4a", 0, 0.205, 0.4438], ["Si", "4a", 0, 0.4326, 0.9288], ["Si", "4a", 0, 0.4356, 0.0981], ["P", "4a", 0, 0.0004, 0.6401], ["P", "4a", 0, 0.1138, 0.3521], ["P", "4a", 0, 0.2311, 0.9018], ["P", "4a", 0, 0.3106, 0.6423], ["P", "4a", 0, 0.3444, 0.1897], ["P", "4a", 0, 0.4589, 0.3993]], "relaxed_in": "r²SCAN+rVV10", "starting_structure": "a measured one from the Crystallography Open Database"}, "ground_state": {"method": "r²SCAN+rVV10", "program": "our DFT code", "energy_above_hull_meV_per_atom": 0, "magnetic_order": "none"}, "notes_on_the_results": {"notes": ["The limits are from vacancies of Si and P; interstitial Si and P; the antisites Si on P and P on Si. Of the sites of Si and P, only three each were calculated. Net charges are in brackets, with any spin. The elements' usual charges are no guide here, so each is taken with its electrons paired at growing charges of both signs, up to one that is too great for it, and beyond 4 only as far as its ions' full charges lead. Unpaired electrons are tried where one of those states has a level for them. A listed state needn't be the defect's stable one anywhere in the gap, and at a high charge may include carriers that the host traps beside it. A defect that rebuilds its bonds in a way that wasn't calculated may cost less, which would make a limit too hopeful. The supercell has 72 atoms, and its images lie 10.6 Å apart. There, at one mean-value k-point, away from Γ, VASP relaxed 147 defect structures with PBEsol, and then, with r²SCAN+rVV10, each defect's best at each charge that it held. A relaxation stops, often at its first step in the second functional, once it is predicted to gain under 4 meV more in the first or 8 meV in the second, and that gain is counted. One that runs out of steps may have up to 50 meV left. The size correction (after Kumagai and Oba) uses a static permittivity of 6.8 to 10.8 by axis.", "Aligned by the mean electrostatic potential, HSE06's valence-band top lies 0.28 eV below r²SCAN+rVV10's, and its conduction-band bottom 0.16 eV above r²SCAN+rVV10's, whose gap is 1.43 eV with the supercell's settings. The chemical potentials are bounded by the crystal's competing phases, calculated in our DFT code with r²SCAN+rVV10 at 0 K. Any lower form of its own formula is ignored.", "p-type limit: −0.31 eV, counted from the valence-band top into the gap, and so inside the band. Only with the Fermi level there would interstitial Si (2+) and P on Si (+) cost nothing. This is in the growth that favours p-type doping most, with chemical potentials, counted from the elements at 0 K, of −0.01 eV for Si and −0.34 eV for P.", "In that growth, with the Fermi level at the valence-band top, the formation energies, in the order in which the donors would pin it, are 0.62 eV for interstitial Si (2+), 0.31 eV for P on Si (+), 1.49 eV for interstitial P (3+), 1.55 eV for interstitial P (2+, spin 1/2), 1.29 eV for interstitial P (+), 1.42 eV for interstitial Si (+, spin 1/2), 1.67 eV for Si on P (+), 3.39 eV for the Si vacancy (2+) and 2.94 eV for the P vacancy (+). Where a defect costs more at a greater charge, by these energies it never takes that charge with the Fermi level in the gap. Interstitial Si (2+) has 5 P at 2.46 to 2.87 Å.", "n-type limit: −0.55 eV, counted from the conduction-band bottom into the gap, and so inside the band. Only with the Fermi level there would the Si vacancy (2−) and Si on P (−) cost nothing. This is in the growth that favours n-type doping most, with chemical potentials, counted from the elements at 0 K, of −0.14 eV for Si and −0.21 eV for P.", "In that growth, with the Fermi level at the conduction-band bottom, the formation energies, in the order in which the acceptors would pin it, are 1.11 eV for the Si vacancy (2−), 0.55 eV for Si on P (−), 2.98 eV for the Si vacancy (4−), 2.36 eV for the Si vacancy (3−, spin 1/2), 2.59 eV for the P vacancy (3−), 1.82 eV for the P vacancy (2−, spin 1/2), 1.16 eV for P on Si (−), 3.49 eV for interstitial P (3−), 5.07 eV for interstitial Si (4−), 2.71 eV for interstitial P (2−, spin 1/2), 4.28 eV for interstitial Si (3−, spin 1/2), 1.52 eV for the P vacancy (−), 1.56 eV for interstitial P (−), 3.12 eV for interstitial Si (2−), 2.32 eV for the Si vacancy (−, spin 1/2) and 2.85 eV for interstitial Si (−, spin 1/2). Where a defect costs more at a greater charge, by these energies it never takes that charge with the Fermi level in the gap. Around the Si vacancy (2−), one Si atom nearby moves 1.2 Å, to lie between two empty sites, and then has 6 P at 2.43 to 2.51 Å.", "The Si vacancy (4+), the Si vacancy (+), the Si vacancy (3+), the P vacancy (3+), the P vacancy (2+), interstitial Si (4+), interstitial Si (3+), Si on P (3+), Si on P (2+), P on Si (3+) and P on Si (2+) are left out, since each doesn't hold that charge here, and takes electrons from the valence band or from distant atoms. Si on P (3−), Si on P (2−), P on Si (3−) and P on Si (2−) are left out, since each doesn't hold that charge here, and gives electrons to the conduction band or to distant atoms. Whether a defect holds a charge was tested only in PBEsol or r²SCAN, so a state that is left out might be held with the Fermi level between r²SCAN's band edge and HSE06's. Both limits lie beyond r²SCAN's own band edges, so such a state could pin the Fermi level sooner. A hole or an electron in a wide orbital that is made of a band's own states is taken to move with that band's edge from r²SCAN to HSE06. The formation energies above include that change, which is 0.57 eV for the Si vacancy (2+), 0.57 eV for the P vacancy (+), 0.28 eV for interstitial P (2+, spin 1/2), 0.57 eV for Si on P (+), 0.28 eV for the Si vacancy (−, spin 1/2), 0.33 eV for the P vacancy (3−), 0.16 eV for the P vacancy (2−, spin 1/2), 0.33 eV for interstitial Si (2−), 0.98 eV for interstitial Si (4−), 0.16 eV for interstitial Si (−, spin 1/2), 0.82 eV for interstitial Si (3−, spin 1/2), 0.65 eV for interstitial P (3−) and 0.16 eV for interstitial P (2−, spin 1/2)."]}, "run_times": {"this_property": ["Our DFT code, r²SCAN single point (24 atoms, 20 k-points): 20 s on 4 vCPUs (AMD EPYC).", "Our DFT code, r²SCAN single point (24 atoms, 135 k-points): 18 s on 16 vCPUs (AMD EPYC).", "Our DFT code, r²SCAN single point with band energies, 3 runs (24 atoms, 20 k-points): from 9 s (bands at 15 k-points) to 26 s (bands at 67 k-points) on 16 vCPUs (AMD EPYC), summing to 50 s.", "Our DFT code, HSE06 single point with band energies (24 atoms, 40 k-points, bands at 5 k-points): 3.5 min on 32 vCPUs (AMD EPYC).", "Our DFT code, r²SCAN single point with band energies (24 atoms, 81 k-points, bands at 4 k-points): 11 s on 16 vCPUs (AMD EPYC).", "Our DFT code, r²SCAN DFPT Γ-point phonons, permittivity and Born charges with their ground state (24 atoms, 40 k-points, further k-points of its own for the field's response): 2.0 min on 16 vCPUs (AMD EPYC).", "pydefect, finite-size charge corrections, 172 runs: 2 to 4 s each on 4 vCPUs (AMD EPYC), summing to 6.3 min.", "Its runs, timed or not, include those on the perfect crystal, and any on an element, but not those behind its hull of competing phases."]}}